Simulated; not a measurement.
{"formula": "SrVSi2O6", "space_group": "C2/c", "property": "band gap and magnetic moments under pressure", "method": {"name": "r²SCAN+U (U = 1 eV on V), from cells of slightly less and more volume with the shape and atoms relaxed, at 0 K", "program": "dft", "known_error": "In our tests of r²SCAN on nine mostly stiff crystals without moments, the gap's dE/d ln V was on average 1.0 eV from the measured one and its dE/dP 7 meV per GPa, though a soft crystal's error per GPa can be many times that, and those tests say nothing of a magnet's slopes."}, "notes": ["The remaining notes are on the crystal's structure and ground state.", "In our tests on oxides, the gap in r²SCAN with a U missed measured ones by 0.5 eV on average, and was about as often too wide as too narrow.", "r²SCAN+U can choose the wrong magnetic order, or give one to a crystal that really has none."], "caution": "Some of these results are doubtful; see the notes after them.", "structure": {"cell": {"a": 9.975, "b": 9.307, "c": 5.26, "beta": 103.8}, "sites": [["Sr", "4e", 0, 0.1969, 0.25], ["V", "4e", 0, 0.592, 0.25], ["Si", "8f", 0.2149, 0.0908, 0.782], ["O", "8f", 0.1196, 0.4176, 0.1471], ["O", "8f", 0.1437, 0.2424, 0.7042], ["O", "8f", 0.1536, 0.0156, 0.0197]], "relaxed_in": "r²SCAN+U (U = 1 eV on V)", "starting_structure": "a guess, made by putting other elements into another crystal's structure, and relaxing or resizing it with learned potentials"}, "values": {"gap_slope_with_pressure_meV_per_GPa": 3.5, "gap_slope_with_log_volume_eV": -0.43, "least_direct_gap_slope_with_log_volume_eV": -0.53, "log_moment_slope_with_log_volume": 0.11, "hydrostatic_bulk_modulus_GPa": 123}, "ground_state": {"method": "r²SCAN+U", "program": "dft", "energy_above_hull_meV_per_atom": 0, "band_gap_eV": 2.63, "magnetic_order": "antiferromagnetic"}, "notes_on_the_results": {"notes": ["With 2% less and more volume (steps of 0.02 in ln V), and the shape and atoms relaxed, in the same magnetic order, the pressure changes by +2.57 and −2.34 GPa, which is a bulk modulus of 123 GPa. Each 1% of volume changes a by 0.32%, b by 0.37% and c by 0.35%, and the angles too.", "The r²SCAN+U gap changes by +10 meV when squeezed and by −7 meV when stretched, so dE/d ln V is −0.43 eV and dE/dP is 3.5 meV per GPa.", "The least direct gap changes by +12 meV when squeezed and by −9 meV when stretched, so its dE/d ln V is −0.53 eV and its dE/dP is 4.3 meV per GPa.", "The integral of the spin density's size, which is 0.30 μB per atom, changes by −0.22% when squeezed and by +0.22% when stretched, so d ln m/d ln V is 0.11.", "A slope of under 1 eV in the volume is within the method's error, so even its sign is unsure."]}, "run_times": {"this_property": ["r²SCAN+U relaxation in a fixed cell, 7 runs (20 atoms, 180 k-points, spin-polarised): from 29 s (2 steps) to 66 s (5 steps) on 16 vCPUs (AMD EPYC), summing to 5.5 min.", "r²SCAN+U single point with band energies, 3 runs (20 atoms, 180 k-points, spin-polarised): from 41 s to 71 s (both of those: bands at 59 k-points) on 16 vCPUs, summing to 2.9 min.", "Together these used 2.3 vCPU-hours."]}}